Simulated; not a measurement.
{"property": "charge levels of a point defect", "host": "3C-SiC", "formula": "SiC", "space_group": "F-43m", "defect": "Cl on a site of C", "symbol": "Cl_C", "method": "The defects' values and the gaps are calculated by DFT, and not measured. The main ones are the hybrid HSE06's, with r²SCAN's beside them where those were obtained. The program is the DFT code, a plane-wave PAW code, at 420 eV, with one mean-value k-point in each supercell. In every functional the cell is held at r²SCAN's lattice, and the host's sites and the distances between them are r²SCAN's. At each charge r²SCAN relaxed many starts in the small cell (sites, bonds made or broken, spins and random moves), and the best of those in the main cell. HSE06 then relaxed the best few at the charges that might be stable, with further starts where a carrier might settle on one atom. In the main cell the lowest states' energies add r²SCAN's change from that k-point to a 2×2×2 mesh. Charged cells have Kumagai and Oba's correction (Phys. Rev. B 89, 195205), by our own code, with the static permittivity. Band edges are the perfect crystal's in the same functional, a hybrid's from a coarse mesh plus r²SCAN's change to a fine one, and they aren't shifted to the measured gap. As a check of the size, r²SCAN's lowest structures were relaxed again in the large cell. There is no spin–orbit coupling, dispersion term or vibrational energy. Each run's spin is collinear and fixed. Open shells with no net spin were tried only on dangling bonds in a covalent crystal, or where some moments had turned over by themselves. Holes on separate anions were mostly tried only with parallel spins, so their net spin is undecided.", "known_error": "Against 60 measured levels of pairs, most of them in Si and none a deep one in an oxide, this method's HSE06 missed by 0.09 eV on average and by at most 0.42, so close levels or spins may be in the wrong order, and 14 of the 60 came out metastable or at or beyond a band's edge. Against 18 measured binding energies HSE06 missed by 0.21 eV on average and by at most 0.74, nearly always binding too strongly. Other functionals' values weren't checked against measurements. Levels in wide-gap oxides and nitrides are probably less sure, since they move with the share of exact exchange. The large cell moved about 95% of r²SCAN's levels and bindings by 0.09 eV or less, though it tends to move a layered host's further. Searching 61 defects again, with three times the random moves, found a lower state in HSE06 for 5 of them, by 0.2 to 0.5 eV, and at 7 of 183 stable charges.", "definitions": "Each charge has the lowest sites, shape and spin that were found for it, so a level may join states on unlike sites. Levels are thermodynamic. Stable charges, structures and unlabelled values are HSE06's. A level at or just beyond an edge is of a localised state, and may lie inside the real gap, above all where HSE06's is too narrow. Another functional's values are for the same charges, from its own valence band, and may lie outside its own gap. They're left out where no such state was obtained in it, or its lowest isn't counted. A state isn't counted if a carrier has over 30% of its weight spread on the far half of the atoms, so shallow, hydrogen-like levels are missing, and such a donor or acceptor shows as charged across the gap. Nor is one in which the host breaks down at an extreme charge, by joining its anions with more holes than the parts bring or by further atoms leaving their sites, though most that have a milder charge's shape do count, as do most pairs with v_O at +2. Such states weren't searched in full. A state's energy is its cell's less the perfect cell's, with its electrons exchanged at the valence band's top and no reservoir for its atoms. Its nearest atoms are in Å from its middle. An atom's moment is the spin in its share of the cell, which can be a neighbour's dangling bond's. A small v is a vacancy.", "notes_with_values_in_HSE06_unless_they_name_another_method": [], "band_gap_eV": {"HSE06": 2.23, "r2SCAN": 1.71}, "stable_charges_in_HSE06": [3, 2, 1], "charge_transition_levels": [{"transition": "(+3/+2)", "above_valence_band_eV": {"HSE06": 1.42, "r2SCAN": 0.96, "r2SCAN_in_the_large_cell": 0.95}, "below_conduction_band_in_HSE06_eV": 0.81}, {"transition": "(+2/+1)", "above_valence_band_eV": {"HSE06": 1.75, "r2SCAN": 1.29, "r2SCAN_in_the_large_cell": 1.26}, "below_conduction_band_in_HSE06_eV": 0.48}], "states": [{"method": "HSE06, with r²SCAN's change to the finer mesh in its energy", "charge": 3, "stable_for_fermi_levels_eV": [0.0, 1.42], "net_spin_μB": 0, "structure": "One Cl lies on a 4-fold site of C, with 4 Si at 2.29 Å.", "energy_eV": {"HSE06": -828.992}, "of_which_Kumagai_Oba_correction_eV": 1.509, "nearest_atoms": ["Cl 0.00 0.00 0.00", "Si 1.32 1.32 -1.32", "Si -1.32 -1.32 -1.32", "Si -1.32 1.32 1.32", "Si 1.32 -1.32 1.32"]}, {"method": "HSE06, with r²SCAN's change to the finer mesh in its energy", "charge": 2, "stable_for_fermi_levels_eV": [1.42, 1.75], "net_spin_μB": 1, "structure": "One Cl lies on a 4-fold site of C, with 4 Si at 2.30 to 2.31 Å. No atom near it has a moment of 0.1 μB.", "energy_eV": {"HSE06": -827.572}, "of_which_Kumagai_Oba_correction_eV": 0.75, "nearest_atoms": ["Cl 0.00 0.00 0.00", "Si 1.33 1.33 -1.33", "Si -1.33 1.33 1.33", "Si -1.33 -1.33 -1.33", "Si 1.34 -1.34 1.34"]}, {"method": "HSE06, with r²SCAN's change to the finer mesh in its energy", "charge": 1, "stable_for_fermi_levels_eV": [1.75, 2.23], "net_spin_μB": 0, "structure": "One Cl lies on a 4-fold site of C, with 4 Si at 2.31 to 2.33 Å.", "energy_eV": {"HSE06": -825.822}, "of_which_Kumagai_Oba_correction_eV": 0.25, "nearest_atoms": ["Cl 0.00 0.00 0.00", "Si 1.33 1.33 -1.33", "Si -1.34 1.35 1.34", "Si 1.35 -1.34 1.34", "Si -1.35 -1.35 -1.35"]}, {"method": "HSE06", "charge": 0, "stable_for_fermi_levels_eV": null, "net_spin_μB": 1, "structure": "One Cl lies on a 4-fold site of C, with 4 Si at 2.29 to 2.52 Å. Its largest moments, in μB, are 0.24 on Si.", "energy_eV": {"HSE06": -823.285}, "of_which_Kumagai_Oba_correction_eV": 0}], "search": {"charges_tried": [-1, 0, 1, 2, 3, 4, 5], "r2SCAN_relaxations_in_the_small_cell": 289, "r2SCAN_relaxations_in_the_main_cell": 15, "HSE06_relaxations": 6}, "host_crystal": {"lattice": "relaxed in r²SCAN", "primitive_cell_Å": ["2.1781 -2.1781 0.0000", "-2.1781 0.0000 -2.1781", "2.1781 2.1781 0.0000"], "atoms_Å": ["Si 0.0000 0.0000 0.0000", "C 1.0891 -1.0891 -1.0891"], "static_permittivity_in_r2SCAN_xx_yy_zz": [9.8, 9.8, 9.8], "supercells": {"small": {"atoms": 90, "nearest_image_Å": 10.2}, "main": {"atoms": 216, "nearest_image_Å": 13.1, "matrix": [[-3, 0, 3], [-3, 0, -3], [-3, -6, -3]], "k_point": [0.23, -0.23, -0.25]}, "large": {"atoms": 512, "nearest_image_Å": 17.4}}}, "run_times": ["search of many r²SCAN relaxations, four at a time, in the small cell, 7 runs (90 atoms): 213 to 1,027 s each on 16 vCPUs (AMD EPYC, Intel Xeon).", "r²SCAN relaxation, in the main cell, 16 runs: 47 to 152 s each on 8 vCPUs (AMD EPYC, Intel Xeon).", "HSE06 band edges, in the primitive cell (2 atoms): 6 s on 32 vCPUs (AMD EPYC).", "r²SCAN band edges, in the primitive cell, 2 runs (2 atoms): 4 to 17 s each on 32 vCPUs (AMD EPYC).", "HSE06 relaxation, in the main cell, 7 runs: 5 to 15 s each on one H100.", "r²SCAN single point, in the main cell on 2×2×2 k-points, 11 runs: 60 to 160 s each on 16 vCPUs (AMD EPYC).", "r²SCAN single point, in the main cell, 4 runs: 36 to 109 s each on 8 vCPUs (AMD EPYC).", "r²SCAN relaxation, in the large cell, 5 runs: 6 to 17 s each on one H100."]}